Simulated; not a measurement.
{"formula": "CuGaSiSe4", "space_group": "I-4", "property": "elastic stiffness", "method": {"name": "r²SCAN, from the stresses under strains of about 1% with the atoms relaxed, at 0 K", "program": "dft", "known_error": "In our tests of r²SCAN on semiconductors and insulators without moments, the bulk modulus was typically 6% from the measured one (167 crystals), and the shear modulus 4%, mostly too high (57)."}, "notes": ["The constants are the independent ones, in Voigt's notation, with x along a and y in the plane of a and b.", "The first three moduli are a polycrystal's, as Hill's means of Reuss's and Voigt's bounds, and they give the sound speeds and the Debye temperature. The hydrostatic bulk modulus is a single crystal's, in the limit of zero pressure. The minimum conductivity is Cahill's estimate of what vibrations alone would carry in the same solid fully disordered, at high temperature, and isn't the crystal's.", "An elastically stable crystal can still have unstable vibrations.", "The remaining notes are on the crystal's structure and ground state.", "r²SCAN puts Cu's and Ag's filled d levels too high, so such a compound's gap is typically 0.6 to 1.1 eV too narrow, and can close."], "structure": {"cell": {"a": 5.63, "c": 10.279}, "sites": [["Cu", "2a", 0, 0, 0], ["Ga", "2b", 0, 0, 0.5], ["Si", "2c", 0, 0.5, 0.25], ["Se", "8g", 0.2454, 0.2527, 0.1344]], "relaxed_in": "r²SCAN", "starting_structure": "a calculated one, made by putting other elements into a structure from the Materials Project or the Crystallography Open Database and relaxing it with the learned potential PET-OMat"}, "values": {"bulk_modulus_GPa": 45.2, "shear_modulus_GPa": 27.1, "young_modulus_GPa": 67.7, "poisson_ratio": 0.25, "elastically_stable": true, "elastic_constants_GPa": {"C11": 69.4, "C12": 23.2, "C13": 38.8, "C33": 70.5, "C44": 40.5, "C66": 30.6, "C16": -0.4}, "density_g_per_cm3": 4.86, "hydrostatic_bulk_modulus_GPa": 44.8, "bulk_modulus_bounds_GPa": [44.8, 45.7], "shear_modulus_bounds_GPa": [24.6, 29.6], "universal_anisotropy_index": 1.0, "bulk_over_shear_modulus": 1.67, "young_moduli_along_x_y_z_GPa": [48.0, 48.0, 38.0], "linear_compressibilities_along_x_y_z_per_TPa": [9.01, 9.01, 4.26], "longitudinal_sound_speed_km_per_s": 4.09, "transverse_sound_speed_km_per_s": 2.36, "mean_sound_speed_km_per_s": 2.62, "debye_temperature_K": 273, "minimum_lattice_thermal_conductivity_W_per_m_K": 0.6}, "measured": ["Measured on CuGaSiSe4 (tetragonal): density 4.74 g/cm³.", "Measured on CuGaSiSe4 (tetragonal): density 4.71 g/cm³ (calculated from X-ray cell)."], "ground_state": {"method": "r²SCAN", "program": "dft", "energy_above_hull_meV_per_atom": 8, "magnetic_order": "none"}, "run_times": {"this_property": ["r²SCAN relaxation in a fixed cell for the elastic constants, 3 runs (7 atoms, 5×5×5 k-mesh): from 12 s (4 steps) to 21 s (5 steps) on 16 vCPUs (AMD EPYC), summing to 50 s.", "r²SCAN relaxation in a fixed cell for the elastic constants, 2 runs (7 atoms, 5×5×5 k-mesh): 16 s (2 steps) and 39 s (4 steps) on 4 vCPUs (AMD EPYC).", "Together these used 17 vCPU-minutes."]}}